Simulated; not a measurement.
{"formula": "Ag2GaAlO4", "space_group": "P-3m1", "property": "point defect", "of": {"defect": "Al vacancy"}, "method": {"name": "r²SCAN supercell at one k-point, searched from several starting structures in PBEsol, corrected for its size, and set against HSE06's band edges", "program": "VASP 6.6.1, with our DFT code for the band edges and the permittivity, and pydefect 0.10.1 for the correction", "known_error": "This sort of defect wasn't checked systematically, but donors' levels deeper than 0.1 eV were 0.4 eV from measured ones on average, and anion vacancies' 0.6 eV, and localised holes were up to 0.8 eV too deep; formation energies were 0.5 eV off for Schottky and Frenkel pairs, nearly all in halides, and a like calculation of neutral oxygen vacancies was 0.8 eV off."}, "notes": ["Charges from +1 to −3 were calculated, in a supercell of 96 atoms whose images lie 10.2 Å apart. There, at one mean-value k-point, away from Γ, VASP relaxed 30 defect structures with PBEsol, and then, with r²SCAN, the best at each charge that the defect held. A relaxation stops, often at its first step in the second functional, once it is predicted to gain under 4 meV more in the first or 8 meV in the second, and that gain is counted. One that runs out of steps may have up to 50 meV left. The size correction (after Kumagai and Oba) uses a static permittivity of 8.2 to 11.4 by axis.", "At a charge of −1 or above, the vacancy's holes can bond the anions around it in many ways. So further starting structures brought those anions together, or moved one towards the empty site. The most promising new structures, if any, were also relaxed in r²SCAN, and count where it finds them clearly lower. A still lower one isn't ruled out.", "The remaining notes are on the crystal's structure and ground state.", "r²SCAN puts Cu's and Ag's filled d levels too high, so such a compound's gap is typically 0.8 to 1.5 eV too narrow, and can close."], "caution": "Some of these results are doubtful; see the notes after them.", "values": {"host_band_gap_eV": 2.42, "stable_charges": null, "transition_levels": [{"charges": "-1/-2", "above_valence_band_eV": null, "below_conduction_band_eV": null}, {"charges": "-2/-3", "above_valence_band_eV": 1.44, "below_conduction_band_eV": 0.99, "kind": "hole localised at the defect"}], "formation_energy_with_fermi_level_at_valence_band_top_eV": {"+1": 6.27, "-1": null, "-2": 7.07, "-3": 8.51}, "formation_energy_with_fermi_level_in_mid_gap_eV": 4.65, "growth_for_these_energies": {"chemical_potentials_from_elements_at_0_K_eV": {"Al": -6.89}, "in_equilibrium_with": ["the phases into which the crystal would decompose, in its place", "elemental Ag", "solid AgAlO₂ from the Materials Project", "solid Al₂O₃ from the Materials Project"]}, "unpaired_electrons": {"-2": 1, "-3": 0}, "capture_of_a_carrier": {"charge_before": -2, "captures": "electron", "zero_phonon_line_eV": 0.99, "relaxation_energy_eV": 0.36, "mean_phonon_energy_meV": 63, "huang_rhys_factor": 5.7, "classical_barrier_to_nonradiative_capture_eV": 0.27, "emission_peak_if_radiative_eV": 0.62, "emission_width_at_300_K_eV": 0.39}}, "structure": {"cell": {"a": 2.931, "c": 12.349}, "sites": [["Ag", "2d", "1/3", "2/3", 0.253], ["Ga", "1a", 0, 0, 0], ["Al", "1b", 0, 0, 0.5], ["O", "2d", "1/3", "2/3", 0.0827], ["O", "2d", "1/3", "2/3", 0.4238]], "relaxed_in": "r²SCAN", "starting_structure": "a calculated one from the Open Quantum Materials Database"}, "ground_state": {"method": "r²SCAN", "program": "our DFT code", "energy_above_hull_meV_per_atom": 8, "magnetic_order": "none"}, "notes_on_the_results": {"notes": ["Aligned by the mean electrostatic potential, HSE06's valence-band top lies 0.69 eV below r²SCAN's, and its conduction-band bottom 0.24 eV above r²SCAN's, whose gap is 1.49 eV with the supercell's settings. Unless it is said below, a deep level stays put while those edges move, so its depth changes by that edge's shift.", "At the level (−2/−3) the hole is localised on a single O (one with 1 Ag and 2 Al neighbours). Its energy is taken from the orbital that it empties, in the distorted cell with that orbital filled, since r²SCAN would spread it out, and moves with the valence-band top from r²SCAN to HSE06.", "At a charge of −3, its 6 nearest O (at first 1.94 Å away) move about 0.25 Å outwards. At a charge of +1, one O atom nearby moves 1.8 Å, into the empty site, and then has 2 O at 1.50 Å. At a charge of −2 the defect has the localised hole. 58% of its orbital is on one O, with 8% on one Ag and 6% on another O nearby. The first O's 2 bonds to Al, of 1.84 Å, lengthen by 0.07 Å, and its bond to Ag, of 2.03 Å, lengthens by 0.03 Å.", "By these energies the crystal can't form from O₂ at 1000 K and 1 bar (−1.10 eV for O), so, of the growths that its competing phases allow, the one that needs the least of that gas is taken, whether or not it is the best. These energies put the crystal 8 meV per atom above its competing phases of other formulas, which is within the functional's error, so it is taken as level with them, which narrows the chemical potentials' range or fixes them.", "At a charge of −2 the defect can capture an electron from the conduction-band bottom, which frees 0.99 eV. The atoms then move, by 1.1 amu^½ Å in mass-weighted distance, and give 0.36 eV to phonons, so the emission peaks at 0.62 eV. Of that relaxation, 0.10 eV is the correction for the cell's size, mostly for the ions' polarisation beyond it. The motion and its forces are only those within the cell. By the forces that set off that motion, the phonons' mean energy is 63 meV, and so the Huang–Rhys factor is 5.7. That makes the band 0.36 eV wide at half its height in the cold, and 0.39 eV at 300 K. The two states' parabolas cross 0.27 eV up, which is the classical barrier to capture without light. Any error in HSE06's gap passes into these energies. Stiff modes rule the phonons' mean energy, so the Huang–Rhys factor is a lower bound. In our tests in GaN, this method's emission peaks were 0.15 to 0.9 eV too low.", "These further numbers aren't settled. States at a charge of 0 and −1 aren't counted, since this method can't put a further, loosely held hole on the same footing as the trapped first one. If they are counted, then by r²SCAN's own states, at +1, 0, −1, −2 and −3, without the trapped one, the metastable (0/−1) lies 0.34 eV above the valence-band top, (+1/−1) lies 0.35 eV above the valence-band top and (−1/−2) lies 0.64 eV above the valence-band top. A carrier in a wide orbital is counted from its band edge there, and moves with it from r²SCAN to HSE06. The energy of so spread a hole depends on the cell. At its one k-point, the perfect crystal's highest filled level lies 0.04 eV below the valence-band top.", "Whether the perfect crystal traps a hole as deeply isn't known. Whether a charge more positive than −1 is stable isn't known, since that turns on an energy that this method can't give.", "These numbers aren't settled, and are only for information. The charges that came out stable are +1, −2 and −3. With the Fermi level at the valence-band top, the formation energy came out at 6.82 eV or less at a charge of −1. A bound isn't a run's energy, but that of the next charge with a weakly bound carrier added. Counted from the valence-band top, the runs put the level (+1/−2) at 0.27 eV.", "The size correction reaches 2.2 eV, so the energy at a charge of −3 is less sure. Only the nearest neighbours are listed, so longer bonds may be left out. HSE06 often makes so wide a gap too narrow, by a few tenths of an eV or, in the widest, by over 2 eV, so levels may lie further from one edge or both than is given, and one just inside the true gap may be missed. The edges' error also passes into the formation energies of charged states, and of those with a shallow or localised carrier."]}, "run_times": {"this_property": ["Our DFT code, r²SCAN single point (8 atoms, 128 k-points): 5 s on 4 vCPUs (AMD EPYC).", "Our DFT code, HSE06 single point with band energies (8 atoms, 225 k-points, bands at 3 k-points): 62 s on 16 vCPUs (AMD EPYC).", "Our DFT code, r²SCAN single point with band energies (8 atoms, 225 k-points, bands at 4 k-points): 7 s on 4 vCPUs (AMD EPYC).", "Our DFT code, r²SCAN DFPT Γ-point phonons, permittivity and Born charges with their ground state (8 atoms, 225 k-points, further k-points of its own for the field's response): 18 s on 16 vCPUs (AMD EPYC).", "pydefect, finite-size charge corrections, 39 runs: 2 to 4 s each on 4 vCPUs, summing to 89 s.", "Its runs, timed or not, include those on the perfect crystal, and any on an element, but not those behind its hull of competing phases."]}}